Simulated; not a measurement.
{"property": "migration barrier of a dopant or an impurity", "host": "YF3", "host_structure": "orthorhombic", "guest": "Si", "defect": "interstitial Si", "charge": 4, "unpaired_electrons": 0, "choice_of_charge": "A rough first look in r²SCAN tried the charges +4, +2 and 0. This one was taken as the lowest of those over part of the gap. It needn't be the stable one at a given Fermi level.", "definition": "The highest point of the lowest path that was found on which the guest can travel without end in at least one direction, counted from the defect's lowest form (a form is a relaxed local minimum), at a fixed charge and spin. As for diffusion in equilibrium, the path needn't pass through that form, though a guest that starts there has to get out of it first. The guest may take a host atom's site while that atom stays beside it (within 3.3 Å for the lowest form, unless the path has a lower one, and about 4.6 Å on the way, or 0.3 Å more in the larger cell). It leaves out the energy to form the defect, and any trapping at others.", "method": "Plane-wave PAW DFT in our DFT code, on the host's r²SCAN lattice, with the supercell fixed and all atoms free. Forms were relaxed from many starts and joined by climbing-image elastic bands, in r²SCAN at 420 eV, in 64 sites with one mean-value k-point. The search then went on from its low forms and hops in 256 sites with the Γ point. In all it took 199 relaxations and 200 bands in r²SCAN. r²SCAN's barrier is from single points on the deciding structures, at 520 eV with one mean-value k-point. HSE06's adds to each of those the change from r²SCAN to HSE06 in the 64-site cell, where both relaxed the forms and the bands. HSE06 had no search of its own. The barrier has no spin polarisation. Single points at 420 eV, with the searches' k-points, then tested the lowest form and the highest saddle against r²SCAN's triplet and, if that lay under 2.5 eV above, against a start with opposite spins. Warnings about magnetism can come from those. A charged cell has a uniform background, and no correction, which would nearly cancel in a barrier. There is no zero-point, thermal, spin–orbit or added dispersion term.", "known_errors": "Against measured barriers of interstitials, r²SCAN missed 13 in covalent semiconductors, mostly silicon, by 0.11 eV on average (at worst 0.75 too low); 5 of H, Li and He in TiO₂, SnO₂ and In₂O₃ by 0.42 eV on average (at worst 1.15 too low); and 10 loosely measured ones, most in nitrides, by 0.43 eV on average (at worst 1.15 too low). HSE06 did about as well. None was of a halogen or in HfO₂, ZrO₂ or Al₂O₃, and a measured barrier can include trapping or be along a harder direction. The search can miss a lower form or path. A second one, with other random starts and twice the effort, moved 3 of 97 barriers by over 0.1 eV. VASP, on the same structures, came within 0.02 eV of 18 r²SCAN barriers of closed-shell defects in hosts with a gap, on average, and 0.11 at worst.", "doubts": ["Some of these results are doubtful; see the notes after them."], "migration_barrier_eV": {"r2SCAN": 2.35, "HSE06": 2.35}, "r2SCAN_barrier_is_for_travel": "along [0 1 0]", "directions": {"about": "These are r²SCAN's as relaxed, and those by extent count from form A. Directions and planes are in the conventional cell, and stand for their equivalents, which together may span more dimensions than one path does. All but the lowest had a lighter search, and so are upper bounds.", "r2SCAN_barriers_by_extent_of_travel_eV": {"along [0 1 0]": 2.35, "in all three dimensions": 2.64}}, "path": {"about": "Structures and energies here are r²SCAN's as relaxed, before the final single points, and energies count from form A. A letter stands for all of a form's copies by symmetry, and a hop may be taken either way. Up to five of the lowest forms are listed, with those on the path. Other atoms than those named may lie well off their sites.", "forms": {"A": {"r2SCAN_energy_eV": 0.0, "is": "Si between the sites. Nearest to the guest are 6 F at 1.68 to 1.69 Å."}, "B": {"r2SCAN_energy_eV": 1.11, "is": "Si between the sites. Nearest to the guest are 6 F at 1.64 to 1.71 Å."}, "C": {"r2SCAN_energy_eV": 1.37, "is": "Si between the sites. Nearest to the guest are 6 F at 1.64 to 1.72 Å."}, "D": {"r2SCAN_energy_eV": 1.44, "is": "Si between the sites. Nearest to the guest are 6 F at 1.65 to 1.71 Å."}, "E": {"r2SCAN_energy_eV": 1.48, "is": "Si between the sites. Nearest to the guest are 6 F at 1.65 to 1.72 Å."}, "F": {"r2SCAN_energy_eV": 1.56, "is": "Si between the sites. Nearest to the guest are 6 F at 1.63 to 1.71 Å."}, "G": {"r2SCAN_energy_eV": 1.67, "is": "Si between the sites. Nearest to the guest are 6 F at 1.66 to 1.73 Å."}}, "hops": [{"hop": 1, "between": ["G", "A"], "largest_moves": "F by 1.3 Å and Si by 0.7 Å", "r2SCAN_energies_along_it_eV": [1.67, 1.74, 2.04, 1.61, 0.54, 0.14, 0.0]}, {"hop": 2, "between": ["B", "G"], "largest_moves": "F by 1.0 Å, F by 0.9 Å and Si by 0.9 Å", "r2SCAN_energies_along_it_eV": [1.11, 1.44, 2.15, 1.89, 1.72, 1.67]}, {"hop": 3, "between": ["B", "F"], "largest_moves": "F by 1.2 Å, F by 1.2 Å and Si by 1.0 Å", "r2SCAN_energies_along_it_eV": [1.11, 1.29, 2.24, 2.28, 2.35, 1.88, 1.6, 1.56], "is_the_highest": true}, {"hop": 4, "between": ["F", "F"], "largest_moves": "Y by 1.1 Å", "r2SCAN_energies_along_it_eV": [1.56, 1.65, 1.7, 1.64, 1.56]}], "a_sequence_of_hops_that_repeats": [1, 2, 3, 4, 3, 2, 1], "at_the_highest_saddle": "Nearest to the guest are 5 F at 1.59 to 1.70 Å."}, "r2SCAN_as_relaxed_by_sites_in_the_supercell_eV": {"64": 2.47, "256": 2.35, "64, for the larger cell's form and saddle": 2.47}, "structures": {"about": "The cells are the host's r²SCAN ones. The atoms are those within 4.5 Å of the guest, in Å from it, as r²SCAN relaxed them. The saddle needn't lie beside the lowest form.", "space_group": "Pnma (62)", "conventional_cell_ang": [[6.374, 0.0, 0.0], [0.0, 6.862, 0.0], [0.0, 0.0, 4.377]], "supercell_ang": [[12.748, 0.0, -8.754], [-12.748, 0.0, -8.754], [0.0, 13.723, 8.754]], "lowest_form": ["Si 0.00 0.00 0.00", "F -1.50 0.44 -0.61", "F 1.50 -0.44 0.61", "F 0.24 1.56 0.56", "F -0.24 -1.56 -0.55", "F 0.81 0.41 -1.42", "F -0.81 -0.41 1.42", "F 0.96 0.42 2.86", "F -0.97 -0.42 -2.85", "Y 2.48 2.00 -0.41", "Y -2.49 -1.99 0.40", "Y 1.11 -1.91 2.52", "Y -1.12 1.92 -2.52", "Y 0.83 -1.87 -2.74", "Y -0.83 1.88 2.73", "F -0.86 -2.90 1.67", "F 0.85 2.90 -1.67", "F 2.11 -2.91 0.67", "F -2.11 2.91 -0.67", "F 2.82 -1.68 -1.69", "F -2.83 1.68 1.69", "F 3.26 1.67 1.70", "F -3.27 -1.67 -1.71", "F 4.03 0.41 -0.50", "F -4.03 -0.41 0.50", "F 1.10 3.01 2.71", "F -1.11 -3.01 -2.71", "F 1.01 -3.82 -1.62", "F -1.02 3.82 1.62", "F 3.23 -1.56 2.51", "F -3.24 1.56 -2.51", "F 2.14 -0.40 -3.81", "F -2.15 0.40 3.81", "Y 4.05 -1.77 0.23", "Y -4.06 1.77 -0.23", "F -0.27 -1.68 4.13", "F 0.26 1.68 -4.13", "F 2.13 3.93 0.49", "F -2.13 -3.93 -0.49"], "highest_saddle": ["Si 0.00 0.00 0.00", "F -1.56 0.30 0.06", "F 1.35 0.32 -0.83", "F 0.50 -0.97 1.22", "F -0.23 -1.36 -0.92", "F 0.38 1.25 1.08", "F -0.36 2.14 -1.01", "Y 2.93 0.35 1.03", "F 2.72 -1.73 0.16", "Y -0.73 1.06 -2.97", "Y -0.45 0.36 3.19", "F -2.24 -0.78 -2.23", "F -2.23 -0.88 2.30", "F -1.17 -3.01 0.94", "F 0.71 -0.65 -3.30", "Y 1.02 -3.28 0.37", "F 1.79 0.35 3.07", "F -2.25 1.56 2.33", "F 2.70 2.38 0.14", "F 1.24 1.81 -3.03", "F -2.63 1.71 -2.15", "F -3.44 -1.72 0.09", "F -0.27 -1.86 3.36", "Y -3.77 0.35 1.03", "F 1.87 -3.01 -1.91", "F -1.18 3.73 0.95", "Y -2.26 -3.03 -1.37", "Y 1.01 3.88 0.33", "F -0.22 2.56 3.25", "F -3.47 2.45 0.18", "F 1.97 -3.07 2.39", "F -0.34 -4.25 -1.09", "F 3.82 -0.89 -2.07"]}, "notes_on_the_results": {"doubts": ["1 of the search's elastic bands or relaxations gave no result, which could hide a lower path."]}, "warnings_in_any_run_including_those_set_aside": {"cutoff_below_recommended": "The cutoff of 420 eV is below the recommended 500 eV.", "lost_moment": "An atom or the cell lost its initial magnetic moment.", "changed_spin": "The magnetic moment of an atom or the cell changed by 0.1 Bohr magnetons between two SCF runs.", "neb_end_point": "The last end point has a residual force of 0.712 eV/Å, so the barrier from this end point is underestimated.", "barrier_in_doubt": "The path is highest at an end point, so it has no barrier, to the accuracy of force_tolerance."}, "run_times": ["a first look at one charge, with several r²SCAN relaxations side by side, in our DFT code (65 atoms): 307 s on 16 vCPUs (AMD EPYC).", "a stretch of the search, which is many r²SCAN relaxations and elastic bands, in our DFT code, 4 runs (65 to 257 atoms): 389 to 6,142 s each on 16 vCPUs (AMD EPYC).", "r²SCAN single point, in our DFT code, 2 runs (65 atoms): 11 to 15 s each on 16 vCPUs (AMD EPYC).", "r²SCAN single point, at the higher cutoff and on the finer mesh, in our DFT code, 3 runs (257 atoms): 78 to 102 s each on 16 vCPUs (AMD EPYC).", "relaxations in r²SCAN and then in HSE06, in our DFT code (65 atoms): 63 s on 16 vCPUs (AMD EPYC).", "elastic bands in r²SCAN and then in HSE06, with their ends' relaxations, in our DFT code, 2 runs (65 atoms): 266 to 273 s each on 16 vCPUs (AMD EPYC).", "HSE06 single point, in our DFT code (65 atoms): 27 s on 16 vCPUs (AMD EPYC).", "r²SCAN single points that test a closed shell against spin-polarised states, in our DFT code, 3 runs (65 to 257 atoms): 38 to 252 s each on 16 vCPUs (AMD EPYC)."]}